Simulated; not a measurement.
{"formula": "Ag7AuF12", "space_group": "Immm", "property": "Mössbauer parameters", "of": {"nucleus": "197Au"}, "method": {"name": "r²SCAN", "program": "dft", "known_error": "Those of linear gold(I) were 11 to 38% too small, and those of square-planar gold(III) up to 1.9 mm/s off, most of all where the measured one is near zero. These runs use the DFT code's usual PAW data, as the ground state did."}, "notes": ["The hyperfine field rests on the calculated magnetic order, leaves out its orbital and dipolar parts, which can be as large, and isn't given as a value. It has hardly been tested at this nucleus, and may be several times off.", "Spin–orbit coupling is left out, which can move the gradients at and beside Au. In our tests it moved some heavy elements' by next to nothing, and Bi's in Bi₂Se₃ by over half.", "The gradients are those of the magnetic state, whose order, uneven filling of the orbitals or slight distortion can give a site a gradient or an asymmetry that the structure's symmetry forbids.", "The line was fitted to shifts from −1.47 to +2.45 mm/s, so one outside that range may be further off.", "The remaining notes are on the crystal's structure and ground state.", "Without a U, r²SCAN can turn an insulating oxide or halide with moments into a metal.", "r²SCAN can give a metal moments that are too large, or that the real one lacks, and can choose the wrong order."], "caution": "The crystal's structure or ground state is in some doubt; see the notes after the results.", "structure": {"cell": {"a": 8.261, "b": 8.308, "c": 8.991}, "sites": [["Ag", "2a", 0, 0, 0], ["Ag", "2b", 0, 0.5, 0.5], ["Ag", "2c", 0.5, 0.5, 0], ["Ag", "8k", 0.25, 0.25, 0.25], ["Au", "2d", 0.5, 0, 0.5], ["F", "8l", 0, 0.2374, 0.3406], ["F", "8m", 0.3288, 0, 0.3491], ["F", "8n", 0.1845, 0.1709, 0]], "relaxed_in": "r²SCAN", "starting_structure": "a calculated one from the Alexandria database"}, "values": {"sites": {"Au": {"isomer_shift_mm_per_s": null, "quadrupole_splitting_mm_per_s": -1.51, "Vzz_1e21_V_per_m2": -14.1, "asymmetry": 0.26, "Vzz_axis": "along b", "contact_hyperfine_field_T": null}}}, "ground_state": {"method": "r²SCAN", "program": "dft", "energy_above_hull_meV_per_atom": 60, "magnetic_order": "ferrimagnetic"}, "notes_on_the_results": {"notes": ["The parameters are for atoms at rest. Velocities are for the γ ray of 77.3 keV. The splitting has the sign of eQVzz, for the ground level's tabulated quadrupole moment Q of +547 mb (Stone, IAEA, INDC(NDS)-0833, 2021).", "At Au the isomer shift comes out as −1.48 mm/s.", "At Au the calculation gives a contact hyperfine field of size 3.1 T.", "By Löwdin's projections in the DFT code, Au's d orbitals hold 8.92 electrons, and dxy + dx²−y² − (dxz + dyz)/2 − dz² is −0.81, with z along the axis of Vzz. These counts move charge from anions to cations, so they compare only between sites with like neighbours, and to about 0.03 electron. A positive imbalance makes Vzz more positive, but uneven p orbitals, which aren't counted, often outweigh it.", "The isomer shift is against a source in Pt, from the density at the nucleus by a straight line that is fitted to the measured shifts of 12 sites. It misses those by nearly a fifth of their range, so the shift isn't given as a value.", "The remaining notes are on the crystal's structure and ground state.", "The crystal's relaxation moved far from the starting structure.", "The crystal's relaxation began in space group Im-3 with 20 atoms in the primitive cell, and didn't keep that symmetry."]}, "run_times": {"this_property": ["r²SCAN single point with electric field gradients (20 atoms, 9×9×9 k-mesh, spin-polarised): 2.1 min on 16 vCPUs (Intel Xeon).", "r²SCAN single point with electric field gradients on a coarser k-mesh as a check (20 atoms, 288 k-points, spin-polarised): 68 s on 16 vCPUs (Intel Xeon).", "r²SCAN single point (20 atoms, 7×7×7 k-mesh, spin-polarised): 85 s on 16 vCPUs (Intel Xeon).", "Together these used 74 vCPU-minutes."]}}